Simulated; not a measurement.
{"formula": "Ca8PtAg2", "space_group": "Cm", "property": "plasma frequency and Fermi velocity", "method": {"name": "r²SCAN", "program": "The DFT code and BoltzTraP2 26.3.1", "known_error": "In our tests on 28 metals, its plasma frequencies missed the measured ones by 13% in the median and were mostly too high, most of all in the magnets Fe and FeSn, at 1.7 and 2.6 times the measured."}, "notes": ["BoltzTraP2 interpolated the bands from 3476 irreducible k-points. The sums over the Fermi surface are at 300 K, without spin–orbit coupling. The plasma frequency is Drude's, unscreened. All electrons are taken to have one mean free path λ, which isn't calculated. Correlations that make electrons heavier are left out."], "values": {"plasma_frequency_eV": 2.64, "rms_fermi_velocity_1e5_m_per_s": 3.56, "resistivity_times_mean_free_path_1e-16_ohm_m2": 26.9, "lowest_plasma_frequency_eV": 2.2, "highest_plasma_frequency_eV": 2.9, "resistivity_times_mean_free_path_along_best_axis_1e-16_ohm_m2": 24.2, "resistivity_times_mean_free_path_along_worst_axis_1e-16_ohm_m2": 34.6}, "structure": {"cell": {"a": 8.725, "b": 13.84, "c": 6.622, "beta": 115.14}, "sites": [["Ca", "2a", 0, 0, 0], ["Ca", "2a", 0.3211, 0, 0.6281], ["Ca", "4b", 0.1439, 0.3105, 0.7903], ["Ca", "4b", 0.3795, 0.3749, 0.4052], ["Ca", "4b", 0.4402, 0.1302, 0.1656], ["Pt", "2a", 0.6557, 0, 0.0289], ["Ag", "4b", 0.1906, 0.19, 0.3581]], "relaxed_in": "r²SCAN", "starting_structure": "a calculated one from the Alexandria database"}, "ground_state": {"method": "r²SCAN", "program": "dft", "energy_above_hull_meV_per_atom": 71, "magnetic_order": "none"}, "notes_on_the_results": {"notes": ["The plasma frequency is 2.90 eV along b, 2.76 at 4° from a and 2.20 at 4° from the normal to the ab plane, with a root mean square of 2.64. On their own k-mesh, these sums have 0.69 states per eV and atom at the Fermi level.", "The resistivity times λ is 34.6 × 10⁻¹⁶ Ω m² at 10° from the normal to the ab plane and 24.2 across that direction, with a harmonic mean of 26.9."]}, "run_times": {"this_property": ["r²SCAN single point with band energies, 11 runs (11 atoms, 150 k-points): from 19 s (bands at 69 k-points) to 4.1 min (bands at 1,158 k-points) on 16 vCPUs, summing to 18 min.", "BoltzTraP2, band interpolation and Boltzmann transport, 4 runs (11 atoms, 7 bands): from 3 s (69 irreducible k-points) to 7 s (1,370 irreducible k-points) on 4 vCPUs (AMD EPYC), summing to 16 s.", "BoltzTraP2, band interpolation and Boltzmann transport (11 atoms, 7 bands, 3,476 irreducible k-points): 33 s on 32 vCPUs (AMD EPYC).", "Together these used 5.1 vCPU-hours."]}}